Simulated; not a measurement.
{"formula": "Pd2HfGa", "space_group": "P6_3/mmc", "property": "electric field gradients and quadrupole couplings", "method": {"name": "r²SCAN", "program": "our DFT code", "known_error": "In our tests on 74 crystals, 83 quadrupole couplings of various elements lay typically 10% from the measured ones, and within 25% four times in five, though small ones can be far off."}, "notes": ["The gradients are for atoms at rest. Vzz is the tensor's principal value of largest size. A coupling is the size of eQVzz/h, for the isotope's tabulated quadrupole moment Q (Stone, IAEA, INDC(NDS)-0833, 2021).", "Spin–orbit coupling is left out, which can move the gradients at and beside Hf. In our tests it moved some heavy elements' by next to nothing, and Bi's in Bi₂Se₃ by over half.", "The gradient at Pd is what is left of large parts that cancel. In our repeats of gradients over 0.3 × 10²¹ V/m² that passed our other checks, our DFT code's and VASP's sizes differed by over a quarter at 3 of 36 sites of Pd and 12 of 55 of Pt."], "caution": "Some of these results are doubtful; see the notes after them.", "values": {"sites": {"Pd": {"Vzz_1e21_V_per_m2": -5.42, "asymmetry": 0.0, "isotope": "105Pd", "quadrupole_coupling_size_MHz": 86.5, "highest_NQR_line_MHz": 25.9}, "Hf": {"Vzz_1e21_V_per_m2": -15.0, "asymmetry": 0.0, "isotope": "177Hf", "quadrupole_coupling_size_MHz": 1225, "highest_NQR_line_MHz": 263}, "Ga": {"Vzz_1e21_V_per_m2": 11.6, "asymmetry": 0.0, "Vzz_axis": "along c", "isotope": "69Ga", "quadrupole_coupling_size_MHz": 48.0, "highest_NQR_line_MHz": 24.0}}}, "structure": {"cell": {"a": 4.273, "c": 8.505}, "sites": [["Pd", "4f", "1/3", "2/3", 0.5871], ["Hf", "2c", "1/3", "2/3", 0.25], ["Ga", "2a", 0, 0, 0]], "relaxed_in": "r²SCAN", "starting_structure": "a calculated one from the Alexandria database"}, "ground_state": {"method": "r²SCAN", "program": "our DFT code", "energy_above_hull_meV_per_atom": 15, "magnetic_order": "none"}, "notes_on_the_results": {"notes": ["By Löwdin's projections, Ga's p orbital along the axis of Vzz holds 0.72 electrons, and the two across it 0.92 each on average. These counts move charge from anions to cations, so they compare only between sites with like neighbours, and to about 0.03 electron. In our tests such counts followed large changes of a gradient, but not always those of about 10%.", "At Pd and Hf, a coarser mesh of k-points may change the gradient by up to a quarter, or by 0.04 × 10²¹ V/m² where it is small.", "The remaining notes are on the crystal's structure and ground state.", "Learned potentials relaxed some other structures of this formula and put them higher, and DFT didn't calculate them, so one may still be lower."]}, "run_times": {"this_property": ["Our DFT code, r²SCAN single point with electric field gradients (8 atoms, 3,610 k-points): 15 s on 16 vCPUs (AMD EPYC).", "Our DFT code, r²SCAN single point with electric field gradients (8 atoms, 1,800 k-points): 35 s on 4 vCPUs (AMD EPYC).", "Our DFT code, r²SCAN single point (8 atoms, 864 k-points): 23 s on 4 vCPUs (AMD EPYC).", "Together these used 7.9 vCPU-minutes."]}}